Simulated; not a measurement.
{"fragment": "HCO", "formula": "CHO", "covered_by": "F*, 12 in the cell, or 10.8 a nm²", "face": "Mo(321)", "about": "Part of a network of reactions for the thermal atomic layer deposition of Mo on itself. The slab was cut from the crystal at rev-vdW-DF2's lattice (a = 3.149 Å), and is 8.2 Å thick, with its lowest 45% of atoms held. It has narrow (110) terraces, between close-packed steps. In rev-vdW-DF2's tests of this slab with Cl, CO and an adatom, a finer k-mesh than the energies' moved an energy of adsorption by up to 0.02 eV (0.9%), a wider cell (where the site was the same) by 0.010 eV (0.5%), and more held layers by 0.007 eV (0.4%), where the percentages are of those energies' mean size.", "method": "Plane-wave PAW DFT in our DFT code. rev-vdW-DF2 made the structures and vibrations, from starts that learned potentials proposed, and r²SCAN+rVV10, optB88-vdW and RPBE are single points on those structures. optB88-vdW is close kin to rev-vdW-DF2, so their agreement shows little. RPBE has no dispersion, so it binds large fragments too weakly, to the slab and to each other. A star marks what is adsorbed. Energies are electronic, with no zero-point energy unless they say so. PET-MAD ran with D3 dispersion. The slab is Mo66, with its lowest 30 atoms held, in a cell of 1.11 nm² by 22.5 Å, with a dipole correction. Its k-mesh is 2×2 shifted for structures and 3×3 for energies, which are extrapolated from a Gaussian smearing of 0.2 eV. Each energy had a search for lower electronic states. rev-vdW-DF2's also tested for a magnet, and the other methods have spin only where it found one. In a bond or a structure the slab's atoms are marked (s) and the layer's (l), and z is from the slab's highest atom under the layer alone. Atoms count as bonded within 1.22 times the sum of their covalent radii plus 0.1 Å, and hollows of different stacking aren't told apart. Wavenumbers are with the slab held still, so by the reduced mass the stretch of a bond to one of its atoms is too low, by up to about half where that atom is much the lighter. The layer is held still too, so the stretch of a heavy atom's bond to one of its light atoms can be several times too low. The layer's copies are spectators, and whatever the equation names is added to them. Every structure has that same count, which stay whole on the slab but are arranged anew, and its energy is taken against the layer alone, as its own search arranged it, which needn't be the lowest way. What is added can squeeze the spectators into the rest of a small cell, which can cost more than on a wide face at this coverage. Only a metal atom that is added, bare or in a complex, may bond to spectators, and not if one of its ligands is their like. Any other bond to one counts as another species, and so as another step. Whether such a layer would form, or last at a process's temperature, isn't tested here.", "the_layer_alone_in_rev-vdW-DF2": {"copies_by_their_bonds": {"F to 2 Mo": 6, "F to 3 Mo": 6}}, "known_errors": ["Against 9 binding energies of H, O and small molecules on Ru, Rh and Ir, derived from measurements, the mean absolute error was 0.33 eV (29% of the mean size) in rev-vdW-DF2, 0.49 (43%) in r²SCAN+rVV10, 0.33 (29%) in optB88-vdW and 0.29 (25%) in RPBE. In rev-vdW-DF2, all of them were too strong. RPBE's error is mostly that of NH₃ and two alkanes, which it binds too weakly or not at all. In rev-vdW-DF2, 7 differences between them of over 0.2 eV (0.61 on average) were 25% off, and 100% had the right sign. So rev-vdW-DF2 missed our pass mark (0.2 eV and 25%, with differences under 50% off and 85% right in sign). Trends between faces are barely tested. No measured case had a halogen, a precursor or a large ligand, or was on Mo or a compound.", "That check is of clean faces. Among spectators only two values were checked, water's binding among O on Ru and CO's barrier to burning among O on Rh (with 0.44 of a layer, against the measured 0.5), and the mean absolute error was 0.18 eV (20% of the mean size) in rev-vdW-DF2, 0.33 (37%) in r²SCAN+rVV10, 0.18 (21%) in optB88-vdW and 0.27 (30%) in RPBE. These are too few for a pass.", "A lower arrangement may exist. A fragment that is no step's reactant has seldom had such a start.", "Of 161 random states and tops on covered faces, a search twice as long from another seed found one lower by over 0.1 eV for 29 (18%), by 1.12 eV at most, and only a higher one for 25. It found one for 1 of the 2 that had none.", "In 14 random cases with no spin in the narrower cells, VASP's r²SCAN+rVV10 gave the saddles' heights over their two ends within 0.008 eV of this program's on average (1.0% of their mean size), and 0.04 eV at worst."], "search": "The learned potential PET-MAD relaxed 68 starts, and then 48 changes to the lowest. Some were set aside, as it bonded to a spectator (2 starts); it broke up (1 start). Another learned potential relaxed the lowest again. DFT relaxed 5 of the proposed structures.", "reaction": "CH4(g) + H2O(g) → HCO* + 2.5 H2(g)", "its_energy_eV": {"covered": {"rev-vdW-DF2": 1.34, "r²SCAN+rVV10": 1.48, "optB88-vdW": 1.35, "RPBE": 2.28, "range": "0.94 eV, 58% of their mean size (0.14 eV without RPBE)", "signs": "agree"}, "clean": {"rev-vdW-DF2": 0.19, "r²SCAN+rVV10": 0.21, "optB88-vdW": 0.16, "RPBE": 0.89}}, "rise_from_the_clean_face_eV": {"rev-vdW-DF2": 1.16, "r²SCAN+rVV10": 1.27, "optB88-vdW": 1.19, "RPBE": 1.39, "range": "0.23 eV, 18% of their mean size (0.11 eV without RPBE)", "signs": "agree"}, "in_rev-vdW-DF2": {"bonded": "C to 2 Mo; O to 2 Mo", "bonded_on_the_clean_face": "C to 3 Mo; O to 2 Mo", "bonds_to_the_slab_Å": {"C1–Mo(s)": [2.13, 2.3], "O3–Mo(s)": [2.07, 2.17]}, "own_bonds_Å": {"C1–H2": 1.11, "C1–O3": 1.38}, "bader_charge_e": -1.0, "bader_charges_e": {"C1": -0.03, "H2": 0.07, "O3": -1.04}, "work_function_eV": {"the_layer_alone": 5.56, "with_it": 5.86}, "wavenumbers_cm-1": "219 276 366 430 534 766 977 1299 2906", "to_the_nearest_spectators_Å": ["H2–F(l) 2.31", "H2–F(l) 2.82", "O3–F(l) 2.85"], "structure_Å": "C1 0.00 0.00 0.32; H2 0.04 -0.71 1.16; O3 0.58 1.18 0.74; Mo(s) -1.00 -0.13 -1.55; Mo(s) 1.97 0.49 -0.77; Mo(s) 0.06 2.51 -0.76; F(l) -1.95 -1.83 1.53; F(l) 0.17 -3.51 1.52; F(l) 2.91 -0.45 0.92"}, "run_times": ["a search for a fragment's layers with the learned potential PET-MAD (92 atoms): 2,393 s on 16 vCPUs (AMD EPYC).", "anneals by molecular dynamics, and relaxations with a learned potential, and not DFT (78 atoms): 131 s on one shared H100.", "relaxations with a learned potential, and not DFT, 2 runs (78 to 81 atoms): 1 to 2 s each on one shared H100.", "rev-vdW-DF2 relaxation of a slab in our DFT code, 10 runs (78 to 81 atoms): 74 to 220 s each on 16 vCPUs (AMD EPYC, Intel Xeon).", "rev-vdW-DF2 single point on a slab in our DFT code, with a search for lower electronic states, 4 runs (78 to 81 atoms): 32 to 900 s each on 16 vCPUs (AMD EPYC, Intel Xeon).", "a search for a fragment's poses with the learned potential PET-MAD (69 atoms): 143 s on 16 vCPUs (Intel Xeon).", "a search for a fragment's poses among spectators with the learned potential PET-MAD (81 atoms): 286 s on 16 vCPUs (AMD EPYC).", "r²SCAN+rVV10 single point on a slab in our DFT code, with a search for lower electronic states, 2 runs (78 to 81 atoms): 258 to 320 s each on 16 vCPUs (Intel Xeon).", "optB88-vdW single point on a slab in our DFT code, with a search for lower electronic states, 2 runs (78 to 81 atoms): 63 to 184 s each on 16 vCPUs (AMD EPYC, Intel Xeon).", "RPBE single point on a slab in our DFT code, with a search for lower electronic states, 2 runs (78 to 81 atoms): 58 to 112 s each on 16 vCPUs (Intel Xeon).", "rev-vdW-DF2 force constants of an adsorbate by finite differences in our DFT code (81 atoms): 286 s on 16 vCPUs (AMD EPYC)."]}